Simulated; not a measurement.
{"series": "Core levels after adsorption of NEt3 on amorphous SiO₂", "what_changes": "how the surface is ended", "about": "These values are gathered from the members' own records, and the series may have further members that aren't given here. A pair of members is compared in the methods that have both. The methods disagree on it if two put it in opposite orders, each by more than any stated margin, and it's otherwise too close to tell if one is within that margin. Signs are counted likewise. A percentage is null where the mean size is within the margin. Agreement between methods doesn't show that they're right.", "quantities": [{"quantity": "N 1s binding energy from the clean face's vacuum level, in eV", "methods_and_checks": ["Plane-wave PAW DFT in VASP 6.6.1, as the difference of total energies with and without a core hole, corrected on a surface for the hole's periodic images. Each functional takes the same structure, which r²SCAN+rVV10 in our DFT code relaxed, mostly from a learned potential's proposal. Each element's binding energies are tied to one measured line, so the functionals' agreement on their size shows little, and it's their changes between members that test them. The runs have a frozen core, and on our test molecules r²SCAN's 2p shifts of Al, Si, P and S were on average 6 to 7% larger than all-electron PySCF's, by up to 0.6 eV, and some metals' were off by as large a share or more. A small shift whose initial- and final-state parts nearly cancel can be off by a larger one. A member with unlike atoms of an element gives the sort that its note names. Unless the quantity names an element, that atom can be of another element from one member to the next, as the one that binds comes first. Outside metals each face has its own zero, its vacuum level, so a change of binding energy between faces includes that of their potentials, and spectra wouldn't show it as it stands. Members can differ in their site and coverage, and their own records have the known errors."], "members": [{"member": "amorphous SiO₂ with 4.1 OH per nm²", "note": "1s of N in NEt3 (which has no bond to the surface), bonded to 3 C; its sort is unchecked against measurements", "r²SCAN": 404.83, "HSE06": 404.89, "PBEsol": 404.96}, {"member": "dried amorphous SiO₂, with strained, exposed Si and 1.4 free OH per nm²", "note": "1s of N in NEt3, bonded to 3 C, and to Si of the surface; its sort is unchecked against measurements", "r²SCAN": 406.62, "HSE06": 406.74, "PBEsol": 406.73}], "agreement": {"margin": 0.1, "all methods": {"on_each_member's_sign": {"agree": 2, "disagree": 0}, "on_each_pair's_order": {"agree": 1, "disagree": 0}}, "HSE06 against r²SCAN": {"on_each_member's_sign": {"agree": 2, "disagree": 0}, "on_each_pair's_order": {"agree": 1, "disagree": 0}, "mean_difference": 0.09, "mean_absolute_difference_as_percent_of_the_mean_size": 0.0, "mean_absolute_difference_in_changes_between_members_as_percent_of_their_mean_size": 3.4}, "PBEsol against r²SCAN": {"on_each_member's_sign": {"agree": 2, "disagree": 0}, "on_each_pair's_order": {"agree": 1, "disagree": 0}, "mean_difference": 0.12, "mean_absolute_difference_as_percent_of_the_mean_size": 0.0, "mean_absolute_difference_in_changes_between_members_as_percent_of_their_mean_size": 1.1}}}, {"quantity": "shift from free NEt3's N bonded to 3 C, in eV", "methods_and_checks": ["Plane-wave PAW DFT in VASP 6.6.1, as the difference of total energies with and without a core hole, corrected on a surface for the hole's periodic images. Each functional takes the same structure, which r²SCAN+rVV10 in our DFT code relaxed, mostly from a learned potential's proposal. Each element's binding energies are tied to one measured line, so the functionals' agreement on their size shows little, and it's their changes between members that test them. The runs have a frozen core, and on our test molecules r²SCAN's 2p shifts of Al, Si, P and S were on average 6 to 7% larger than all-electron PySCF's, by up to 0.6 eV, and some metals' were off by as large a share or more. A small shift whose initial- and final-state parts nearly cancel can be off by a larger one. A member with unlike atoms of an element gives the sort that its note names. Unless the quantity names an element, that atom can be of another element from one member to the next, as the one that binds comes first. Outside metals each face has its own zero, its vacuum level, so a change of binding energy between faces includes that of their potentials, and spectra wouldn't show it as it stands. Members can differ in their site and coverage, and their own records have the known errors."], "members": [{"member": "amorphous SiO₂ with 4.1 OH per nm²", "note": "1s of N in NEt3 (which has no bond to the surface), bonded to 3 C; counted from free NEt3's N bonded to 3 C; its sort is unchecked against measurements", "r²SCAN": 0.65, "HSE06": 0.66, "PBEsol": 0.62}, {"member": "dried amorphous SiO₂, with strained, exposed Si and 1.4 free OH per nm²", "note": "1s of N in NEt3, bonded to 3 C, and to Si of the surface; counted from free NEt3's N bonded to 3 C; its sort is unchecked against measurements", "r²SCAN": 2.45, "HSE06": 2.51, "PBEsol": 2.39}], "agreement": {"margin": 0.1, "all methods": {"on_each_member's_sign": {"agree": 2, "disagree": 0}, "on_each_pair's_order": {"agree": 1, "disagree": 0}}, "HSE06 against r²SCAN": {"on_each_member's_sign": {"agree": 2, "disagree": 0}, "on_each_pair's_order": {"agree": 1, "disagree": 0}, "mean_difference": 0.035, "mean_absolute_difference_as_percent_of_the_mean_size": 2.3, "mean_absolute_difference_in_changes_between_members_as_percent_of_their_mean_size": 2.8}, "PBEsol against r²SCAN": {"on_each_member's_sign": {"agree": 2, "disagree": 0}, "on_each_pair's_order": {"agree": 1, "disagree": 0}, "mean_difference": -0.045, "mean_absolute_difference_as_percent_of_the_mean_size": 2.9, "mean_absolute_difference_in_changes_between_members_as_percent_of_their_mean_size": 1.7}}}, {"quantity": "C 1s binding energy from the clean face's vacuum level, in eV", "methods_and_checks": ["Plane-wave PAW DFT in VASP 6.6.1, as the difference of total energies with and without a core hole, corrected on a surface for the hole's periodic images. Each functional takes the same structure, which r²SCAN+rVV10 in our DFT code relaxed, mostly from a learned potential's proposal. Each element's binding energies are tied to one measured line, so the functionals' agreement on their size shows little, and it's their changes between members that test them. The runs have a frozen core, and on our test molecules r²SCAN's 2p shifts of Al, Si, P and S were on average 6 to 7% larger than all-electron PySCF's, by up to 0.6 eV, and some metals' were off by as large a share or more. A small shift whose initial- and final-state parts nearly cancel can be off by a larger one. A member with unlike atoms of an element gives the sort that its note names. Unless the quantity names an element, that atom can be of another element from one member to the next, as the one that binds comes first. Outside metals each face has its own zero, its vacuum level, so a change of binding energy between faces includes that of their potentials, and spectra wouldn't show it as it stands. Members can differ in their site and coverage, and their own records have the known errors."], "members": [{"member": "amorphous SiO₂ with 4.1 OH per nm²", "note": "1s of C in NEt3 (which has no bond to the surface), bonded to 2 H, N and C; its sort is unchecked against measurements", "r²SCAN": 291.28, "HSE06": 291.32, "PBEsol": 291.28}, {"member": "dried amorphous SiO₂, with strained, exposed Si and 1.4 free OH per nm²", "note": "1s of C in NEt3, bonded to 2 H, C and N; its sort is unchecked against measurements", "r²SCAN": 292.08, "HSE06": 292.15, "PBEsol": 292.05}], "agreement": {"margin": 0.1, "all methods": {"on_each_member's_sign": {"agree": 2, "disagree": 0}, "on_each_pair's_order": {"agree": 1, "disagree": 0}}, "HSE06 against r²SCAN": {"on_each_member's_sign": {"agree": 2, "disagree": 0}, "on_each_pair's_order": {"agree": 1, "disagree": 0}, "mean_difference": 0.055, "mean_absolute_difference_as_percent_of_the_mean_size": 0.0, "mean_absolute_difference_in_changes_between_members_as_percent_of_their_mean_size": 3.7}, "PBEsol against r²SCAN": {"on_each_member's_sign": {"agree": 2, "disagree": 0}, "on_each_pair's_order": {"agree": 1, "disagree": 0}, "mean_difference": -0.015, "mean_absolute_difference_as_percent_of_the_mean_size": 0.0, "mean_absolute_difference_in_changes_between_members_as_percent_of_their_mean_size": 3.7}}}, {"quantity": "shift from free NEt3's C bonded to 2 H, N and C, in eV", "methods_and_checks": ["Plane-wave PAW DFT in VASP 6.6.1, as the difference of total energies with and without a core hole, corrected on a surface for the hole's periodic images. Each functional takes the same structure, which r²SCAN+rVV10 in our DFT code relaxed, mostly from a learned potential's proposal. Each element's binding energies are tied to one measured line, so the functionals' agreement on their size shows little, and it's their changes between members that test them. The runs have a frozen core, and on our test molecules r²SCAN's 2p shifts of Al, Si, P and S were on average 6 to 7% larger than all-electron PySCF's, by up to 0.6 eV, and some metals' were off by as large a share or more. A small shift whose initial- and final-state parts nearly cancel can be off by a larger one. A member with unlike atoms of an element gives the sort that its note names. Unless the quantity names an element, that atom can be of another element from one member to the next, as the one that binds comes first. Outside metals each face has its own zero, its vacuum level, so a change of binding energy between faces includes that of their potentials, and spectra wouldn't show it as it stands. Members can differ in their site and coverage, and their own records have the known errors."], "members": [{"member": "amorphous SiO₂ with 4.1 OH per nm²", "note": "1s of C in NEt3 (which has no bond to the surface), bonded to 2 H, N and C; counted from free NEt3's C bonded to 2 H, N and C; its sort is unchecked against measurements", "r²SCAN": 0.24, "HSE06": 0.24, "PBEsol": 0.18}, {"member": "dried amorphous SiO₂, with strained, exposed Si and 1.4 free OH per nm²", "note": "1s of C in NEt3, bonded to 2 H, C and N; counted from free NEt3's C bonded to 2 H, N and C; its sort is unchecked against measurements", "r²SCAN": 1.03, "HSE06": 1.07, "PBEsol": 0.95}], "agreement": {"margin": 0.1, "all methods": {"on_each_member's_sign": {"agree": 2, "disagree": 0}, "on_each_pair's_order": {"agree": 1, "disagree": 0}}, "HSE06 against r²SCAN": {"on_each_member's_sign": {"agree": 2, "disagree": 0}, "on_each_pair's_order": {"agree": 1, "disagree": 0}, "mean_difference": 0.02, "mean_absolute_difference_as_percent_of_the_mean_size": 3.1, "mean_absolute_difference_in_changes_between_members_as_percent_of_their_mean_size": 5.1}, "PBEsol against r²SCAN": {"on_each_member's_sign": {"agree": 2, "disagree": 0}, "on_each_pair's_order": {"agree": 1, "disagree": 0}, "mean_difference": -0.07, "mean_absolute_difference_as_percent_of_the_mean_size": 11.0, "mean_absolute_difference_in_changes_between_members_as_percent_of_their_mean_size": 2.5}}}, {"quantity": "shift from free NEt3's C bonded to 3 H and C, in eV", "methods_and_checks": ["Plane-wave PAW DFT in VASP 6.6.1, as the difference of total energies with and without a core hole, corrected on a surface for the hole's periodic images. Each functional takes the same structure, which r²SCAN+rVV10 in our DFT code relaxed, mostly from a learned potential's proposal. Each element's binding energies are tied to one measured line, so the functionals' agreement on their size shows little, and it's their changes between members that test them. The runs have a frozen core, and on our test molecules r²SCAN's 2p shifts of Al, Si, P and S were on average 6 to 7% larger than all-electron PySCF's, by up to 0.6 eV, and some metals' were off by as large a share or more. A small shift whose initial- and final-state parts nearly cancel can be off by a larger one. A member with unlike atoms of an element gives the sort that its note names. Unless the quantity names an element, that atom can be of another element from one member to the next, as the one that binds comes first. Outside metals each face has its own zero, its vacuum level, so a change of binding energy between faces includes that of their potentials, and spectra wouldn't show it as it stands. Members can differ in their site and coverage, and their own records have the known errors."], "members": [{"member": "amorphous SiO₂ with 4.1 OH per nm²", "note": "1s of C in NEt3 (which has no bond to the surface), bonded to 3 H and C; counted from free NEt3's C bonded to 3 H and C; its sort is unchecked against measurements", "r²SCAN": 0.0, "HSE06": 0.0, "PBEsol": -0.06}, {"member": "dried amorphous SiO₂, with strained, exposed Si and 1.4 free OH per nm²", "note": "1s of C in NEt3, bonded to 3 H and C; counted from free NEt3's C bonded to 3 H and C; its sort is unchecked against measurements", "r²SCAN": 0.46, "HSE06": 0.47, "PBEsol": 0.38}], "agreement": {"margin": 0.1, "all methods": {"on_each_member's_sign": {"agree": 1, "disagree": 0, "too_close_to_tell": 1}, "on_each_pair's_order": {"agree": 1, "disagree": 0}}, "HSE06 against r²SCAN": {"on_each_member's_sign": {"agree": 1, "disagree": 0, "too_close_to_tell": 1}, "on_each_pair's_order": {"agree": 1, "disagree": 0}, "mean_difference": 0.005, "mean_absolute_difference_as_percent_of_the_mean_size": 2.2, "mean_absolute_difference_in_changes_between_members_as_percent_of_their_mean_size": 2.2}, "PBEsol against r²SCAN": {"on_each_member's_sign": {"agree": 1, "disagree": 0, "too_close_to_tell": 1}, "on_each_pair's_order": {"agree": 1, "disagree": 0}, "mean_difference": -0.07, "mean_absolute_difference_as_percent_of_the_mean_size": 30.4, "mean_absolute_difference_in_changes_between_members_as_percent_of_their_mean_size": 4.3}}}]}